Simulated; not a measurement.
{"material": "amorphous SiO₂/largely crystalline HfO₂ with an oxide layer of 50% Gd and 50% Y", "family": "dipole layers between amorphous silica and largely crystalline hafnia", "design": {"dopant": "Y", "codopant": "Gd", "share": 50}, "added_cations_1e14_per_cm2": {"Gd": 3.63, "Y": 3.63}, "method": "Learned potentials made this structure. NEP89 quenched the two films, and PET-MAD relaxed them, and then, with every mass set to 25 u, melted the middle of the stack at 5000 K, held it at 3200 K for 4.5 ps, cooled it to 1400 K in 9 ps and then to 100 K, and relaxed it. r²SCAN in VASP at 420 eV (PAW, Γ point, dipole correction) then relaxed it for up to 12 steps, towards 0.12 eV/Å. Atoms tagged 0 stayed where the potentials put them, and those tagged 2 moved as one body. A threshold shift is the vacuum step of a blank, which is the same stack with a layer of HfO₂, less this stack's. The learned potential is poor for open 4f shells, so it melted Y in place of Gd, and only the DFT relaxation tells the two apart. There Gd is trivalent, with its 4f electrons held in the core, so their levels are left out of the gap. Our DFT code has no PAW file of Eu, Gd or Yb with 4f in the core, so VASP calculated these cells. The undoped ones are our DFT code's.", "check_against_measurements": "This method missed its check: for six elements, differences between mean shifts were 0.32 V off, where 0.25 was allowed and predicting no change gives 0.44. That supports a large change's direction, and not its size. The other quantities are unchecked. Measured with Gd alone, in other stacks: about −0.35 V from a cap of unknown dose, though +0.11 V without the gate's silicon overlayer (Caraveo-Frescas et al., Applied Physics Letters, 2012). Measured with Y alone, in other stacks: −0.14 V for 0.1 nm of its oxide, and −0.22 V for 0.7 nm (Zheng et al., IEEE Transactions on Electron Devices, 2022).", "limits": "There is no silicon channel, gate metal or fixed charge, and the layer was put at the interface by hand. The potentials have no explicit long-range electrostatics. PET-MAD's energies favour large dipoles more than r²SCAN's do, so it probably exaggerates differences between layers. The slab's free faces can set its gap. The melt's height is fixed by an assumed volume for each oxide, which the added thickness mostly repeats.", "note": "This is one small glass. Its step scatters from glass to glass by 0.6 to 1.2 V, depending on the layer, so only the mean of many is a prediction. A state's shares are of its weight inside VASP's PAW spheres, and another division would give other shares.", "zero_of_the_shifts": "The blank only adds HfO₂ to HfO₂, which should shift nothing, yet its vacuum step lies 0.26 ± 0.05 V from that of the stack with no layer, for an unknown cause. So the zero of these shifts is unsure by about that much, and those from the blank were mostly more negative than the measured ones.", "threshold_shift_of_all_cells_V": {"mean": -0.5, "standard_error": 0.072, "cells": 128, "mean_from_the_stack_with_no_layer": -0.236}, "r2SCAN": {"vacuum_step_hafnia_less_silica_eV": -1.212, "slab_gap_eV": 4.433, "highest_filled_state_shares": {"Si": 0.0, "O": 0.94, "Hf": 0.06, "Gd": 0.0, "Y": 0.0}, "lowest_empty_state_shares": {"Si": 0.04, "O": 0.29, "Hf": 0.25, "Gd": 0.3, "Y": 0.12}, "threshold_shift_V": -0.583, "largest_force_left_eV_per_angstrom": 0.087, "dopants": {"Gd": {"effective_coordination_number": 5.08, "oxygen_bond_angstrom": 2.272, "share_of_its_oxygens_on_Si": 0.5, "share_of_its_oxygens_on_Hf": 0.5}, "Y": {"effective_coordination_number": 4.95, "oxygen_bond_angstrom": 2.235, "share_of_its_oxygens_on_Si": 0.65, "share_of_its_oxygens_on_Hf": 0.45}}, "Si_O_Si_bridges": 38, "oxygens_on_one_Si": 20, "O_O_bonds": 0}, "structure_from_the_learned_potentials": {"cell_angstrom": [10.5, 10.5, 29.0], "elements": "Si O O Si O O Si O O O O O O O O O O O Si Si O Si O O O O Si Si O O Si O O Si Si O Si O Si Si O O O O Si Si O O O O O O O Si Si O O O Si Si Si O O Si O O O Si O O O Si O O O O Hf O O O O Hf O O O O Hf O O O O O O Hf O Hf O O Hf O O O O Hf Hf Hf Hf Hf O Hf Hf Hf Hf O Hf Hf Hf O Hf O O O O Hf O Hf O O O O O O O O O O Hf O O Hf O Hf O O O O Gd Y O O Gd O Y O O O Gd Y O O Gd O Y O", "tags": "00100110100011011001000010011011101100100111100001101101110010010111010111121121111211222212122221221222112121112122112211122111221212221122211211111111111111111111", "positions_angstrom": [[9.808, 4.388, 5.889], [6.827, 3.411, 7.683], [0.892, 6.794, 11.79], [0.954, 9.727, 6.337], [6.502, 7.398, 5.341], [5.047, 6.729, 9.612], [3.021, 4.517, 9.1], [2.878, 5.903, 8.245], [8.757, 7.96, 9.554], [0.759, 0.532, 5.351], [5.803, 4.938, 5.893], [9.678, 7.114, 7.345], [5.714, 6.24, 12.006], [3.835, 1.593, 12.748], [9.866, 4.404, 7.504], [3.175, 8.417, 9.146], [9.365, 9.4, 11.632], [4.779, 7.23, 7.178], [6.358, 0.833, 6.325], [9.627, 9.265, 10.089], [8.28, 4.0, 5.495], [10.03, 7.358, 5.782], [0.396, 3.266, 5.397], [7.738, 0.859, 7.224], [6.169, 4.362, 10.194], [0.888, 8.255, 5.656], [6.811, 3.658, 6.087], [10.256, 5.717, 11.434], [2.656, 10.033, 11.353], [4.859, 0.7, 7.041], [10.465, 4.193, 8.997], [3.587, 4.882, 10.644], [6.287, 1.168, 12.614], [3.263, 0.778, 7.475], [5.822, 3.248, 8.976], [4.697, 6.749, 15.512], [3.914, 7.117, 8.521], [10.159, 9.804, 7.359], [5.232, 1.971, 13.547], [6.037, 6.415, 6.536], [4.265, 3.652, 8.502], [8.495, 2.983, 12.36], [5.823, 1.805, 9.623], [1.578, 3.815, 9.03], [5.309, 7.915, 12.303], [0.844, 1.93, 6.202], [7.196, 6.24, 7.695], [6.655, 10.052, 5.344], [10.175, 5.834, 5.215], [6.057, 8.324, 13.69], [10.231, 5.583, 9.799], [2.39, 1.992, 6.765], [0.742, 9.273, 9.695], [6.099, 7.516, 15.08], [7.415, 8.677, 5.738], [0.09, 1.577, 12.05], [9.747, 3.057, 9.938], [3.062, 0.528, 9.112], [9.21, 0.554, 7.871], [8.287, 7.394, 8.113], [10.306, 9.722, 14.912], [6.299, 2.237, 5.48], [8.869, 8.301, 5.094], [2.307, 9.63, 9.824], [10.222, 1.77, 7.401], [0.352, 4.261, 11.99], [5.229, 1.457, 15.079], [5.117, 5.511, 10.643], [7.6, 8.695, 7.38], [9.018, 0.177, 9.43], [2.43, 9.941, 7.005], [9.928, 2.984, 11.584], [9.911, 3.244, 16.351], [1.444, 8.216, 18.316], [6.267, 5.444, 20.294], [6.296, 8.993, 23.895], [5.593, 2.221, 16.895], [2.168, 6.275, 14.738], [2.798, 8.996, 23.897], [2.057, 2.762, 14.71], [9.991, 0.04, 20.192], [1.92, 7.496, 13.244], [9.632, 2.49, 19.319], [4.542, 6.59, 21.893], [4.326, 8.303, 18.504], [5.351, 3.627, 13.528], [4.54, 2.592, 23.469], [9.794, 6.554, 23.854], [1.044, 9.315, 22.084], [2.794, 3.741, 23.906], [4.492, 5.765, 18.176], [6.292, 1.3, 23.84], [7.945, 5.345, 18.057], [2.794, 10.43, 22.363], [1.036, 1.344, 21.884], [6.296, 10.431, 22.367], [4.54, 1.34, 21.883], [6.466, 8.386, 16.404], [9.795, 10.434, 22.37], [9.796, 8.998, 23.901], [9.713, 5.276, 20.275], [4.545, 9.313, 22.078], [8.044, 1.344, 21.887], [4.546, 7.846, 23.473], [1.11, 1.563, 19.656], [8.193, 0.952, 19.706], [1.042, 2.592, 23.474], [3.187, 4.155, 18.676], [6.289, 3.741, 23.896], [10.238, 9.287, 18.178], [8.624, 3.48, 17.776], [0.986, 2.145, 16.31], [8.047, 7.847, 23.474], [7.073, 6.201, 14.883], [6.292, 5.181, 22.373], [2.793, 5.182, 22.379], [4.811, 6.815, 19.839], [7.313, 2.019, 18.239], [1.045, 7.848, 23.479], [9.792, 1.302, 23.844], [8.13, 9.963, 18.327], [2.697, 0.216, 20.131], [4.986, 0.48, 17.889], [9.794, 5.184, 22.38], [8.047, 6.592, 21.892], [4.36, 1.307, 19.795], [0.718, 0.578, 15.102], [6.223, 0.259, 20.203], [8.045, 4.066, 22.087], [8.048, 9.315, 22.081], [2.959, 5.577, 20.24], [2.794, 6.553, 23.85], [6.599, 7.875, 19.558], [2.79, 1.299, 23.835], [1.043, 4.068, 22.092], [6.297, 6.551, 23.844], [8.099, 6.416, 19.79], [0.6, 0.622, 17.856], [4.54, 4.064, 22.081], [8.042, 2.595, 23.474], [9.792, 3.743, 23.906], [6.129, 9.293, 18.166], [4.891, 2.953, 18.745], [1.04, 6.595, 21.896], [1.979, 2.676, 17.927], [8.829, 5.929, 12.105], [3.409, 4.403, 14.578], [8.415, 0.568, 12.511], [8.912, 10.189, 14.328], [7.084, 3.488, 16.3], [4.818, 0.489, 10.976], [3.736, 7.737, 12.616], [7.359, 4.816, 13.097], [4.339, 3.846, 16.431], [0.942, 9.108, 13.831], [9.509, 7.721, 19.26], [6.115, 5.344, 16.764], [0.908, 6.508, 19.605], [2.772, 2.765, 20.185], [5.647, 9.016, 11.224], [2.916, 7.164, 17.017], [10.185, 8.84, 16.237], [1.807, 0.868, 13.126], [1.848, 5.472, 17.825]]}, "structure_after_r2SCAN": {"cell_angstrom": [10.5, 10.5, 29.0], "elements": "Si O O Si O O Si O O O O O O O O O O O Si Si O Si O O O O Si Si O O Si O O Si Si O Si O Si Si O O O O Si Si O O O O O O O Si Si O O O Si Si Si O O Si O O O Si O O O Si O O O O Hf O O O O Hf O O O O Hf O O O O O O Hf O Hf O O Hf O O O O Hf Hf Hf Hf Hf O Hf Hf Hf Hf O Hf Hf Hf O Hf O O O O Hf O Hf O O O O O O O O O O Hf O O Hf O Hf O O O O Gd Y O O Gd O Y O O O Gd Y O O Gd O Y O", "tags": "00100110100011011001000010011011101100100111100001101101110010010111010111121121111211222212122221221222112121112122112211122111221212221122211211111111111111111111", "positions_angstrom": [[9.808, 4.388, 5.889], [6.827, 3.411, 7.683], [1.02, 6.687, 11.839], [0.954, 9.727, 6.337], [6.502, 7.398, 5.341], [5.042, 6.683, 9.602], [3.016, 4.508, 9.085], [2.878, 5.903, 8.245], [8.765, 7.95, 9.552], [0.759, 0.532, 5.351], [5.803, 4.938, 5.893], [9.678, 7.114, 7.345], [5.705, 6.158, 12.012], [4.018, 1.384, 12.822], [9.866, 4.404, 7.504], [3.197, 8.421, 9.144], [9.405, 9.359, 11.64], [4.779, 7.23, 7.178], [6.358, 0.833, 6.325], [9.641, 9.25, 10.088], [8.28, 4.0, 5.495], [10.03, 7.358, 5.782], [0.396, 3.266, 5.397], [7.738, 0.859, 7.224], [6.169, 4.322, 10.2], [0.888, 8.255, 5.656], [6.811, 3.658, 6.087], [10.374, 5.648, 11.418], [2.715, 10.009, 11.334], [4.859, 0.7, 7.041], [10.496, 4.156, 8.976], [3.574, 4.855, 10.637], [6.459, 1.047, 12.574], [3.263, 0.778, 7.475], [5.818, 3.224, 8.967], [5.013, 6.469, 15.446], [3.914, 7.117, 8.521], [10.159, 9.804, 7.359], [5.423, 1.805, 13.572], [6.037, 6.415, 6.536], [4.265, 3.652, 8.502], [8.606, 2.884, 12.353], [5.83, 1.772, 9.581], [1.601, 3.761, 8.972], [5.412, 7.838, 12.338], [0.844, 1.93, 6.202], [7.196, 6.24, 7.695], [6.655, 10.052, 5.344], [10.175, 5.834, 5.215], [6.25, 8.181, 13.69], [10.344, 5.553, 9.782], [2.39, 1.992, 6.765], [0.756, 9.265, 9.69], [6.379, 7.303, 15.033], [7.415, 8.677, 5.738], [0.219, 1.507, 12.06], [9.796, 3.011, 9.923], [3.052, 0.528, 9.101], [9.21, 0.554, 7.871], [8.287, 7.394, 8.113], [10.526, 9.555, 14.98], [6.299, 2.237, 5.48], [8.869, 8.301, 5.094], [2.317, 9.632, 9.816], [10.222, 1.77, 7.401], [0.448, 4.175, 11.949], [5.567, 1.284, 15.094], [5.107, 5.472, 10.635], [7.6, 8.695, 7.38], [9.028, 0.156, 9.426], [2.43, 9.941, 7.005], [10.029, 2.89, 11.558], [10.323, 2.977, 16.381], [1.869, 7.998, 18.346], [6.766, 5.188, 20.283], [6.793, 8.729, 23.869], [6.029, 2.001, 16.916], [2.408, 6.173, 14.787], [3.295, 8.732, 23.87], [2.39, 2.55, 14.782], [10.465, -0.216, 20.17], [2.062, 7.35, 13.304], [10.093, 2.215, 19.302], [5.04, 6.326, 21.866], [4.792, 8.111, 18.606], [5.519, 3.464, 13.54], [5.038, 2.328, 23.442], [10.292, 6.29, 23.827], [1.542, 9.051, 22.057], [3.292, 3.477, 23.88], [4.96, 5.575, 18.164], [6.789, 1.036, 23.813], [8.451, 5.102, 18.048], [3.292, 10.166, 22.337], [1.534, 1.08, 21.857], [6.794, 10.167, 22.34], [5.038, 1.076, 21.857], [6.766, 8.109, 16.398], [10.293, 10.17, 22.343], [10.293, 8.734, 23.875], [10.202, 5.009, 20.26], [5.043, 9.049, 22.051], [8.542, 1.08, 21.861], [5.044, 7.582, 23.447], [1.606, 1.328, 19.658], [8.657, 0.698, 19.701], [1.539, 2.328, 23.447], [3.678, 3.915, 18.656], [6.787, 3.477, 23.87], [10.676, 9.059, 18.239], [9.059, 3.218, 17.803], [1.385, 1.889, 16.375], [8.545, 7.583, 23.448], [7.377, 6.022, 14.767], [6.79, 4.917, 22.346], [3.29, 4.918, 22.353], [5.309, 6.565, 19.837], [7.751, 1.769, 18.276], [1.542, 7.584, 23.452], [10.29, 1.038, 23.818], [8.579, 9.716, 18.329], [3.184, -0.028, 20.123], [5.452, 0.25, 17.89], [10.292, 4.92, 22.354], [8.545, 6.328, 21.865], [4.836, 1.058, 19.793], [0.972, 0.392, 15.133], [6.699, -0.027, 20.186], [8.543, 3.802, 22.06], [8.546, 9.051, 22.055], [3.456, 5.314, 20.222], [3.292, 6.289, 23.823], [7.097, 7.577, 19.47], [3.288, 1.035, 23.808], [1.541, 3.804, 22.065], [6.795, 6.287, 23.818], [8.593, 6.157, 19.781], [1.134, 0.353, 17.88], [5.037, 3.8, 22.055], [8.54, 2.331, 23.447], [10.289, 3.479, 23.879], [6.582, 9.054, 18.18], [5.364, 2.709, 18.759], [1.538, 6.331, 21.869], [2.374, 2.504, 17.966], [8.919, 5.85, 12.027], [3.689, 4.279, 14.723], [8.579, 0.484, 12.667], [9.112, 10.063, 14.468], [7.513, 3.237, 16.333], [4.937, 0.365, 10.961], [3.846, 7.787, 12.718], [7.441, 4.698, 12.938], [4.755, 3.615, 16.509], [1.056, 8.936, 13.82], [9.983, 7.482, 19.306], [6.608, 5.156, 16.749], [1.388, 6.25, 19.596], [3.271, 2.506, 20.172], [5.773, 8.879, 11.21], [3.354, 7.019, 17.04], [10.504, 8.655, 16.299], [1.956, 0.762, 13.134], [2.348, 5.256, 17.802]]}, "run_times": ["melt and quench of 2 cells with the learned potential PET-MAD, 64 runs (164 atoms): 1,919 to 4,267 s each on 4 vCPUs (AMD EPYC, Intel Xeon).", "r²SCAN relaxation in VASP, 128 runs (164 atoms): 941 to 3,904 s each on 16 vCPUs (AMD EPYC, Intel Xeon).", "HSE06 single point in VASP, 4 runs (164 atoms): 1,253 to 2,311 s each on 16 vCPUs (AMD EPYC, Intel Xeon)."]}